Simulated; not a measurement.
{"material": "amorphous Si₆₁Sr₃₉ oxynitride with 14% N", "family": "silicate glasses and oxynitrides", "design": {"base": "Si", "second": "Sr", "second_percent": 39, "third": null, "third_percent": 0, "fourth": null, "fourth_percent": 0, "nitrogen": 14}, "nominal_atomic_percent": {"N": 8.41, "O": 51.66, "Si": 24.35, "Sr": 15.57}, "method": "One cell of this glass, which learned potentials quenched from the melt and DFT then relaxed. One cell's values scatter about the glass's. Springs kept the hot anions from pairing. So fast a quench leaves more disorder than a real glass has, and the composition may really crystallise or unmix. VASP then calculated the cells in r²SCAN+rVV10 at one k-point, without spin. A cell counts as relaxed if no force is over 0.15 eV/Å. A learned potential proposes how the ions follow a strain or a field, and directions in which it slides are pinned. That can leave one cell's modulus a fifth too high. The moduli are Voigt's averages, an upper bound. Neighbours are counted within 1.32 times the cation's usual distance to its three nearest anions, and their means are over the cations. The mean bond length averages each kind of bond's median. The formation energy is from the elements' crystals and molecules, whose runs had their own cutoff and k-meshes, with no correction. The electrons' responses are plain r²SCAN's. The spectrum is of independent electrons on a finer mesh, with the empty bands raised by HSE06's shift. Tauc's line is fitted where α is 30,000 to 200,000 per cm, and no gap is given where it ends well below the cells' lowest transitions. The index is at 633 nm, from ε∞ in a finite field, with that spectrum's dispersion.", "check_against_measurements": {"summary": "Against measurements on dense films and bulk glasses of oxides and oxynitrides, this method's mean error, and its root-mean-square error in a change, were: density 1% low and 5% (45 cases); Young's modulus 18% low and 21% (29 cases); index 1% high and 3% (34 cases); dielectric constant κ 3% low and 37% (76 cases); Tauc gap 13% low and 23% (31 cases, and 1 with no value). Over amorphous materials of all sorts, they were 1% high and 2% for 50 bond lengths, and 1% high and 13% for 53 coordination numbers. No formation energy or thermal conductivity was compared.", "properties": {"density": {"bar": "met", "least_change_taken_as_resolved": "12%"}, "Young's modulus": {"bar": "missed, with an error in a change of 21% (23% among films), against a bar of 11% and 64% for predicting no change", "least_change_taken_as_resolved": "26%"}, "refractive index": {"bar": "missed, with an error in a change of 4.1% among films, against a bar of 3.5% and 19% for predicting no change", "least_change_taken_as_resolved": "7%"}, "dielectric constant κ": {"bar": "missed, with an error in a change of 37% (45% among films), against a bar of 15% and 90% for predicting no change", "least_change_taken_as_resolved": "57%"}, "Tauc gap": {"bar": "missed, with an error in a change of 23%, against a bar of 9% and 39% for predicting no change", "least_change_taken_as_resolved": "26%"}, "mean bond length": {"bar": "missed, with an error in a change of 2.7% among films, against a bar of 2% and 22% for predicting no change", "least_change_taken_as_resolved": "4%"}, "mean coordination number": {"bar": "missed, with an error in a change of 13% (15% among films), against a bar of 10% and 69% for predicting no change", "least_change_taken_as_resolved": "17%"}}}, "atoms_in_the_cell": {"N": 8, "O": 49, "Si": 23, "Sr": 15}, "density_g_per_cm3": 3.449, "youngs_modulus_gpa": 76.252, "mean_coordination": 5.184, "mean_bond_length_angstrom": 2.164, "formation_energy_ev_per_atom": -2.877, "bulk_modulus_gpa": 63.845, "shear_modulus_gpa": 29.306, "failures": [], "structure_from_the_learned_potential": {"cubic_cell_side_angstrom": 11.141, "positions_angstrom": {"N": [[10.514, 9.137, 4.366], [1.839, 8.125, 5.374], [4.279, 9.472, 4.343], [10.186, 4.666, 3.508], [3.543, 2.63, 9.348], [4.359, 8.556, 6.747], [1.061, 0.977, 1.102], [10.733, 2.923, 1.424]], "O": [[0.271, 2.618, 10.108], [4.21, 6.707, 4.698], [2.761, 10.13, 2.16], [10.744, 1.878, 7.667], [1.21, 2.873, 3.515], [7.617, 4.572, 4.447], [3.835, 4.445, 7.301], [1.513, 5.592, 3.226], [9.731, 0.706, 10.834], [6.763, 8.688, 5.437], [10.505, 9.836, 1.833], [5.351, 6.437, 9.505], [1.849, 10.724, 4.549], [9.331, 2.758, 5.226], [9.991, 6.788, 8.03], [8.327, 7.41, 1.723], [7.112, 0.248, 8.346], [9.999, 4.274, 8.558], [7.068, 5.504, 0.199], [2.243, 7.411, 9.289], [1.467, 6.935, 0.615], [6.358, 10.084, 10.569], [9.65, 5.343, 0.857], [0.414, 10.21, 6.589], [11.019, 8.333, 10.028], [1.422, 3.874, 8.219], [7.242, 1.992, 3.875], [4.596, 0.08, 9.001], [9.078, 9.204, 8.646], [2.477, 3.377, 1.358], [8.062, 0.548, 5.942], [0.853, 4.323, 5.563], [3.437, 0.482, 0.098], [1.897, 9.512, 11.0], [2.789, 2.04, 6.686], [5.515, 3.797, 3.049], [4.61, 4.724, 0.23], [5.551, 11.061, 6.187], [6.21, 1.664, 10.452], [6.246, 2.359, 6.903], [8.716, 7.195, 10.313], [5.127, 7.242, 0.948], [9.501, 5.316, 6.104], [7.597, 5.331, 7.928], [8.142, 9.97, 2.988], [9.749, 0.613, 3.891], [2.02, 0.302, 9.042], [3.884, 0.997, 3.478], [8.115, 3.607, 2.061]], "Si": [[7.06, 3.544, 3.293], [0.814, 9.453, 5.176], [9.676, 4.109, 1.938], [3.51, 8.076, 5.239], [1.407, 7.977, 10.546], [11.125, 3.094, 8.578], [8.397, 6.363, 0.534], [3.255, 10.678, 3.618], [10.836, 1.687, 0.227], [9.193, 4.358, 4.863], [6.139, 0.26, 9.7], [1.237, 2.53, 1.909], [0.748, 4.447, 3.991], [2.163, 10.822, 0.821], [5.516, 6.036, 11.066], [8.566, 1.421, 4.65], [2.96, 3.174, 7.847], [5.396, 9.469, 5.736], [9.151, 5.367, 7.705], [3.323, 0.996, 9.642], [9.686, 7.867, 9.225], [9.742, 10.134, 3.21], [6.725, 0.855, 6.901]], "Sr": [[4.569, 2.603, 5.134], [2.908, 10.667, 7.022], [1.482, 6.172, 7.011], [4.456, 8.666, 9.878], [11.05, 7.376, 2.487], [4.716, 2.331, 1.179], [10.861, 10.915, 8.837], [0.587, 1.648, 5.541], [6.01, 3.665, 9.076], [3.706, 5.695, 2.466], [6.436, 8.31, 2.942], [8.919, 9.273, 6.248], [5.531, 6.301, 6.95], [2.277, 4.744, 10.543], [8.566, 9.821, 0.414]]}}, "structure_relaxed_by_dft": {"cubic_cell_side_angstrom": 11.12, "positions_angstrom": {"N": [[10.487, 9.118, 4.348], [1.834, 8.119, 5.368], [4.268, 9.451, 4.348], [10.171, 4.652, 3.506], [3.537, 2.625, 9.34], [4.35, 8.523, 6.751], [1.066, 0.969, 1.1], [10.715, 2.907, 1.434]], "O": [[0.271, 2.61, 10.093], [4.18, 6.671, 4.7], [2.758, 10.096, 2.164], [10.709, 1.892, 7.644], [1.224, 2.867, 3.518], [7.596, 4.568, 4.443], [3.829, 4.429, 7.275], [1.519, 5.583, 3.222], [9.703, 0.703, 10.815], [6.748, 8.655, 5.419], [10.502, 9.815, 1.818], [5.338, 6.408, 9.464], [1.839, 10.707, 4.539], [9.306, 2.752, 5.226], [9.963, 6.801, 8.01], [8.302, 7.388, 1.746], [7.109, 0.262, 8.334], [9.996, 4.294, 8.565], [7.055, 5.489, 0.189], [2.233, 7.389, 9.267], [1.451, 6.915, 0.615], [6.345, 10.048, 10.542], [9.64, 5.333, 0.855], [0.393, 10.203, 6.573], [10.998, 8.336, 10.008], [1.426, 3.871, 8.21], [7.222, 1.98, 3.862], [4.59, 0.084, 8.978], [9.032, 9.206, 8.641], [2.483, 3.369, 1.362], [8.049, 0.534, 5.926], [0.86, 4.309, 5.565], [3.444, 0.476, 0.107], [1.916, 9.484, 10.979], [2.775, 2.023, 6.686], [5.493, 3.798, 3.048], [4.598, 4.716, 0.23], [5.541, 11.029, 6.19], [6.201, 1.659, 10.446], [6.231, 2.362, 6.871], [8.701, 7.195, 10.311], [5.12, 7.243, 0.923], [9.495, 5.309, 6.096], [7.589, 5.322, 7.918], [8.128, 9.986, 2.961], [9.747, 0.618, 3.88], [2.01, 0.292, 9.038], [3.89, 0.991, 3.472], [8.093, 3.608, 2.053]], "Si": [[7.04, 3.537, 3.288], [0.803, 9.437, 5.163], [9.661, 4.097, 1.938], [3.5, 8.053, 5.236], [1.401, 7.964, 10.527], [11.106, 3.1, 8.568], [8.38, 6.348, 0.545], [3.252, 10.653, 3.621], [10.815, 1.678, 0.235], [9.175, 4.352, 4.857], [6.131, 0.257, 9.684], [1.242, 2.516, 1.91], [0.754, 4.437, 3.991], [2.166, 10.794, 0.824], [5.504, 6.025, 11.031], [8.551, 1.414, 4.636], [2.952, 3.164, 7.842], [5.381, 9.439, 5.739], [9.145, 5.369, 7.695], [3.318, 0.993, 9.632], [9.658, 7.87, 9.214], [9.733, 10.126, 3.195], [6.714, 0.855, 6.883]], "Sr": [[4.526, 2.632, 5.126], [2.894, 10.644, 7.012], [1.546, 6.152, 6.992], [4.444, 8.635, 9.794], [11.03, 7.351, 2.494], [4.711, 2.336, 1.178], [10.82, 10.918, 8.804], [0.579, 1.643, 5.531], [6.005, 3.656, 9.061], [3.711, 5.686, 2.464], [6.401, 8.36, 2.91], [8.898, 9.227, 6.236], [5.555, 6.281, 6.906], [2.262, 4.738, 10.533], [8.558, 9.798, 0.397]]}}, "run_times": ["melt and quench on the learned potential PET-MAD-S 1.6 (with VASP's single points, to correct its pressure), 6 runs (95 to 98 atoms): 4,272 to 8,316 s each on 4 vCPUs (AMD EPYC, Intel Xeon).", "r²SCAN+rVV10 relaxation in VASP, 6 runs (95 to 98 atoms): 289 to 593 s each on 16 vCPUs (AMD EPYC, Intel Xeon).", "r²SCAN response to a field in VASP, 4 runs (95 to 98 atoms): 743 to 1,677 s each on 16 vCPUs (AMD EPYC, Intel Xeon).", "r²SCAN+rVV10 force constants in VASP, 4 runs (95 to 98 atoms): 478 to 762 s each on 16 vCPUs (AMD EPYC, Intel Xeon).", "r²SCAN+rVV10 elastic constants in VASP, 6 runs (95 to 98 atoms): 659 to 1,120 s each on 16 vCPUs (AMD EPYC, Intel Xeon).", "HSE06 levels in VASP, 4 runs (95 to 98 atoms): 175 to 214 s each on 16 vCPUs (AMD EPYC, Intel Xeon).", "r²SCAN optical spectrum in VASP, 4 runs (95 to 98 atoms): 380 to 832 s each on 16 vCPUs (AMD EPYC, Intel Xeon)."]}